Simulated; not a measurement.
{"formula": "Na3B3O5(OH)2", "space_group": "Pnma", "property": "elastic stiffness", "method": {"name": "r²SCAN, from the stresses under strains of about 1% with the atoms relaxed, at 0 K", "program": "dft", "known_error": "In our tests of r²SCAN on semiconductors and insulators without moments, the bulk modulus was typically 6% from the measured one (167 crystals), and the shear modulus 4%, mostly too high (57)."}, "notes": ["The constants are the independent ones, in Voigt's notation, with x along a and y in the plane of a and b.", "The first three moduli are a polycrystal's, as Hill's means of Reuss's and Voigt's bounds, and they give the sound speeds and the Debye temperature. The hydrostatic bulk modulus is a single crystal's, in the limit of zero pressure. The minimum conductivity is Cahill's estimate of what vibrations alone would carry in the same solid fully disordered, at high temperature, and isn't the crystal's.", "An elastically stable crystal can still have unstable vibrations.", "The remaining notes are on the crystal's structure and ground state.", "The gap in r²SCAN is typically 20 to 30% too narrow, by our tests."], "caution": "Some of these results are doubtful; see the notes after them.", "values": {"bulk_modulus_GPa": 56.1, "shear_modulus_GPa": 23.3, "young_modulus_GPa": 61.3, "poisson_ratio": 0.32, "elastically_stable": true, "elastic_constants_GPa": {"C11": 114, "C12": 29.9, "C13": 56.5, "C22": 78.3, "C23": 23.0, "C33": 114, "C44": 8.0, "C55": 38.1, "C66": 23.8}, "density_g_per_cm3": 2.38, "hydrostatic_bulk_modulus_GPa": 53.8, "bulk_modulus_bounds_GPa": [53.8, 58.3], "shear_modulus_bounds_GPa": [19.4, 27.1], "universal_anisotropy_index": 2.1, "bulk_over_shear_modulus": 2.41, "young_moduli_along_x_y_z_GPa": [81.0, 69.7, 84.9], "linear_compressibilities_along_x_y_z_per_TPa": [3.75, 9.89, 4.92], "longitudinal_sound_speed_km_per_s": 6.04, "transverse_sound_speed_km_per_s": 3.12, "mean_sound_speed_km_per_s": 3.5, "debye_temperature_K": 483, "minimum_lattice_thermal_conductivity_W_per_m_K": 1.5}, "structure": {"cell": {"a": 8.862, "b": 7.11, "c": 9.53}, "sites": [["Na", "4c", 0.0368, 0.25, 0.1696], ["Na", "8d", 0.2285, 0.5022, 0.8031], ["H", "8d", 0.0844, 0.6208, 0.1081], ["B", "4c", 0.1773, 0.25, 0.5196], ["B", "4c", 0.4047, 0.25, 0.0426], ["B", "4c", 0.4857, 0.25, 0.7845], ["O", "4c", 0.061, 0.25, 0.4201], ["O", "4c", 0.1395, 0.25, 0.6597], ["O", "4c", 0.3008, 0.25, 0.1421], ["O", "4c", 0.3211, 0.25, 0.4755], ["O", "4c", 0.3733, 0.25, 0.8994], ["O", "8d", 0.0338, 0.5806, 0.195]], "relaxed_in": "r²SCAN", "starting_structure": "a measured one from the Crystallography Open Database"}, "ground_state": {"method": "r²SCAN", "program": "dft", "energy_above_hull_meV_per_atom": 0, "magnetic_order": "none"}, "notes_on_the_results": {"notes": ["The crystal is so anisotropic that its polycrystal's shear modulus, and what follows from that, is only a rough guide."]}, "run_times": {"this_property": ["r²SCAN relaxation in a fixed cell for the elastic constants, 7 runs (60 atoms, 36 k-points): from 20 s (2 steps) to 1.9 min (5 steps) on 16 vCPUs (Intel Xeon), summing to 6.1 min."]}}